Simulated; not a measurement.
{"formula": "AgHg2GaS4", "space_group": "I-42m", "property": "point defect", "of": {"defect": "Ga on Hg's site"}, "method": {"name": "HSE06 supercell at one k-point, with the atoms held where r²SCAN left them after a search in PBEsol, and corrected for its size", "program": "VASP 6.6.1, with our DFT code for the band gap and the permittivities, and pydefect 0.10.1 for the correction", "known_error": "This sort of defect wasn't checked systematically, but donors' levels deeper than 0.1 eV were 0.3 eV from measured ones on average, and anion vacancies' 0.5 eV."}, "notes": ["Charges from +1 to −1 were calculated, in a supercell of 48 atoms whose images lie 10.8 Å apart. There, at one mean-value k-point, away from Γ, VASP relaxed nine defect structures with PBEsol, and then, with r²SCAN, the best at each charge that the defect held. A relaxation stops, often at its first step in the second functional, once it is predicted to gain under 4 meV more in the first or 8 meV in the second, and that gain is counted. One that runs out of steps may have up to 50 meV left. The size correction (after Kumagai and Oba) uses a static permittivity of 13.5 to 19.1 by axis, from our DFT code's perturbation theory with r²SCAN. That functional gives this crystal a direct gap of only 0.53 eV, so the permittivity is a rough one, from a coarse k-mesh that avoids the points of high symmetry.", "Only the nearest neighbours are listed, so longer bonds may be left out.", "A shallow level's depth isn't the hybrid's own, since the model takes its mass and permittivity from the study in r²SCAN.", "The remaining notes are on the crystal's structure and ground state.", "r²SCAN puts Cu's and Ag's filled d levels too high, so such a compound's gap is typically 0.6 to 1.1 eV too narrow, and can close."], "caution": "Some of these results are doubtful; see the notes after them.", "structure": {"cell": {"a": 5.841, "c": 11.124}, "sites": [["Ag", "2a", 0, 0, 0], ["Hg", "4d", 0, 0.5, 0.25], ["Ga", "2b", 0, 0, 0.5], ["S", "8i", 0.2304, 0.2304, 0.3856]], "relaxed_in": "r²SCAN", "starting_structure": "a calculated one, made by putting other elements into a structure from the Materials Project or the Crystallography Open Database and relaxing it with the learned potential PET-OMat"}, "values": {"host_band_gap_eV": 1.19, "stable_charges": [1, 0], "transition_levels": [{"charges": "+1/0", "above_valence_band_eV": 1.19, "below_conduction_band_eV": 0.0, "kind": "shallow donor"}]}, "ground_state": {"method": "r²SCAN", "program": "our DFT code", "energy_above_hull_meV_per_atom": 18, "magnetic_order": "none"}, "notes_on_the_results": {"notes": ["VASP then ran HSE06 on two of the defect's structures and on the perfect cell, with the atoms held. Those are the states that were stable in r²SCAN or might become so, and the hybrid hasn't tested any other charge. The valence-band top is the perfect cell's highest level, moved by r²SCAN's step from its k-point to the true top, and the gap of 1.2 eV is HSE06's by our DFT code. These values leave out spin–orbit coupling, which hardly changes the ground state's gap.", "As the Fermi level rises through the gap, the defect's charge goes from +1 to 0. (+1/0) is shallow: no deeper state of its electron was found, and a hydrogen-like model with a calculated band mass of 0.11 free-electron masses binds it by under 0.01 eV. No negative state was found to be stable in the gap.", "Counting from the valence-band top, the study from r²SCAN's energies, in the same gap, has (+1/0) shallow, under 0.01 eV from the conduction-band bottom by a hydrogen-like model.", "At a charge of +1, it has 4 S at 2.32 Å, where Hg had 4 S at 2.56 Å.", "In HSE06 some of the charge is in a band at a charge of 0, so that state is left out.", "At a charge of −1 the extra electrons spread widely from each of the search's usual starting structures that settled in PBEsol, whose conduction band lies too low. So three distorted starting structures were relaxed again at a k-point where that band lies 0.64 eV higher. The lowest structure that kept those electrons localised was relaxed in r²SCAN at the usual k-point, and kept them there too.", "These further numbers aren't settled. A state at a charge of 0 isn't counted, since some of the charge is in a band. If it is counted, then by HSE06's own states, at +1 and 0, (+1/0) lies 0.84 eV inside the conduction band. The energy of so spread an electron depends on the cell. At its one k-point, the perfect crystal's lowest empty level lies 1.10 eV above the conduction-band bottom, and the electron gains up to 0.11 eV by exchange with itself."]}, "run_times": {"this_property": ["Our DFT code, HSE06 single point with band energies (8 atoms, 75 k-points, bands at 1 k-point): 32 s on 16 vCPUs (AMD EPYC).", "Our DFT code, r²SCAN single point with band energies (8 atoms, 5×5×5 k-mesh, bands at 4 k-points): 8 s on 4 vCPUs (AMD EPYC).", "Our DFT code, r²SCAN DFPT permittivity and Born charges with their ground state (8 atoms, 75 k-points): 8.0 min on 4 vCPUs (AMD EPYC).", "Our DFT code, r²SCAN DFPT Γ-point phonons with their ground state (8 atoms, 75 k-points): 7.8 min on 16 vCPUs (AMD EPYC).", "pydefect, finite-size charge corrections, 10 runs: 2 s each on 4 vCPUs, summing to 20 s.", "Its runs, timed or not, include those on the perfect crystal, and the semilocal search for the defect's structures."]}}